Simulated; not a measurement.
{"formula": "NbVO5", "space_group": "P2_1/c", "property": "electric field gradients and quadrupole couplings", "method": {"name": "r²SCAN", "program": "dft", "known_error": "In our tests on 74 crystals, 83 quadrupole couplings of various elements lay typically 10% from the measured ones, and within 25% four times in five, though small ones can be far off."}, "notes": ["The gradients are for atoms at rest. Vzz is the tensor's principal value of largest size. A coupling is the size of eQVzz/h, for the isotope's tabulated quadrupole moment Q (Stone, IAEA, INDC(NDS)-0833, 2021). A site's number counts its element's sites in the structure's order.", "The remaining notes are on the crystal's structure and ground state.", "In our tests on thirteen oxides of pentavalent V, the gap in r²SCAN was from 13% narrower than the measured one to 30% wider, and more often wider."], "structure": {"cell": {"a": 13.765, "b": 5.521, "c": 13.87, "beta": 120.23}, "sites": [["Nb", "4e", 0.0589, 0.2393, 0.202], ["Nb", "4e", 0.4415, 0.7593, 0.6431], ["V", "4e", 0.1542, 0.7363, 0.0921], ["V", "4e", 0.3461, 0.2367, 0.9382], ["O", "4e", 0.0072, 0.5283, 0.2424], ["O", "4e", 0.0766, 0.744, 0.4497], ["O", "4e", 0.1183, 0.5333, 0.6493], ["O", "4e", 0.1293, 0.0301, 0.6334], ["O", "4e", 0.2043, 0.2497, 0.3396], ["O", "4e", 0.2955, 0.7424, 0.634], ["O", "4e", 0.3797, 0.0339, 0.5311], ["O", "4e", 0.3746, 0.5308, 0.5042], ["O", "4e", 0.4225, 0.2347, 0.3724], ["O", "4e", 0.4949, 0.0271, 0.2355]], "relaxed_in": "r²SCAN", "starting_structure": "a calculated one from the Materials Project"}, "values": {"sites": {"Nb1": {"Vzz_1e21_V_per_m2": 0.68, "asymmetry": 0.58, "Vzz_axis": "at 67° to its shortest bond (to O)", "isotope": "93Nb", "quadrupole_coupling_size_MHz": 5.29, "highest_NQR_line_MHz": 0.857}, "Nb2": {"Vzz_1e21_V_per_m2": 0.74, "asymmetry": 0.31, "Vzz_axis": "at 66° to its shortest bond (to O)", "isotope": "93Nb", "quadrupole_coupling_size_MHz": 5.75, "highest_NQR_line_MHz": 0.951}, "V1": {"Vzz_1e21_V_per_m2": -1.01, "asymmetry": 0.3, "isotope": "51V", "quadrupole_coupling_size_MHz": 1.28, "highest_NQR_line_MHz": 0.271}, "V2": {"Vzz_1e21_V_per_m2": -0.98, "asymmetry": 0.31, "isotope": "51V", "quadrupole_coupling_size_MHz": 1.23, "highest_NQR_line_MHz": 0.261}, "O1": {"Vzz_1e21_V_per_m2": 1.1, "asymmetry": 0.68, "isotope": "17O", "quadrupole_coupling_size_MHz": 0.684, "highest_NQR_line_MHz": 0.191}, "O2": {"Vzz_1e21_V_per_m2": 3.0, "asymmetry": 0.56, "isotope": "17O", "quadrupole_coupling_size_MHz": 1.86, "highest_NQR_line_MHz": 0.528}, "O3": {"Vzz_1e21_V_per_m2": 3.19, "asymmetry": 0.31, "isotope": "17O", "quadrupole_coupling_size_MHz": 1.97, "highest_NQR_line_MHz": 0.582}, "O4": {"Vzz_1e21_V_per_m2": 2.75, "asymmetry": 0.25, "isotope": "17O", "quadrupole_coupling_size_MHz": 1.7, "highest_NQR_line_MHz": 0.505}, "O5": {"Vzz_1e21_V_per_m2": 3.25, "asymmetry": 0.21, "isotope": "17O", "quadrupole_coupling_size_MHz": 2.01, "highest_NQR_line_MHz": 0.599}, "O6": {"Vzz_1e21_V_per_m2": 3.28, "asymmetry": 0.32, "isotope": "17O", "quadrupole_coupling_size_MHz": 2.03, "highest_NQR_line_MHz": 0.597}, "O7": {"Vzz_1e21_V_per_m2": 3.17, "asymmetry": 0.25, "isotope": "17O", "quadrupole_coupling_size_MHz": 1.96, "highest_NQR_line_MHz": 0.582}, "O8": {"Vzz_1e21_V_per_m2": 2.77, "asymmetry": 0.29, "isotope": "17O", "quadrupole_coupling_size_MHz": 1.72, "highest_NQR_line_MHz": 0.507}, "O9": {"Vzz_1e21_V_per_m2": 2.96, "asymmetry": 0.57, "isotope": "17O", "quadrupole_coupling_size_MHz": 1.83, "highest_NQR_line_MHz": 0.521}, "O10": {"Vzz_1e21_V_per_m2": 1.11, "asymmetry": 0.72, "isotope": "17O", "quadrupole_coupling_size_MHz": 0.689, "highest_NQR_line_MHz": 0.191}}}, "ground_state": {"method": "r²SCAN", "program": "dft", "energy_above_hull_meV_per_atom": 0, "magnetic_order": "none"}, "notes_on_the_results": {"notes": ["By Löwdin's projections, Nb1's d orbitals hold 2.94 electrons, and dxy + dx²−y² − (dxz + dyz)/2 − dz² is +0.02, with z along the axis of Vzz; Nb2's d orbitals hold 2.94 electrons, and dxy + dx²−y² − (dxz + dyz)/2 − dz² is +0.02, with z along the axis of Vzz. These counts move charge from anions to cations, so they compare only between sites with like neighbours, and to about 0.03 electron. A positive imbalance makes Vzz more positive, but uneven p orbitals, which aren't counted, often outweigh it."]}, "run_times": {"this_property": ["r²SCAN single point with electric field gradients (56 atoms, 40 k-points): 35 s on 16 vCPUs (AMD EPYC).", "r²SCAN single point (56 atoms, 40 k-points): 41 s on 16 vCPUs (AMD EPYC).", "Together these used 20 vCPU-minutes."]}}